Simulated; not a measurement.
{"formula": "Rb2MgH4", "space_group": "Pnma", "property": "orbital make-up of the electronic states", "method": {"name": "r²SCAN, with Löwdin's projections of the states", "program": "our DFT code", "known_error": "In our tests on 61 crystals, our DFT code and VASP agreed within 0.05 eV on a centre and 1 point on a share nine times in ten, but another choice of orbitals often changes a share by 10 to 60% of itself, and typically moves a centre by 0.1 eV, or by 0.3 for an early metal's d and 0.7 for a metal's p."}, "notes": ["Our DFT code projects the states on free atoms' orbitals, made orthogonal by Löwdin's method, and our own script averages over energy, so counts and shares are approximate.", "A shell's centre is the mean energy of the middle 80% of its filled states, over all its element's atoms, and its marks are the means around their 10% and 90% points. Its count includes its share of the bonds, so a formally empty shell has one too.", "Energies are from the valence-band top, and states are counted down to −12 eV, or −17 for Rb 4p. A shell may have gaps between its marks, so its centre is a mean and needn't be a level. Weight in a distant band can pull a mark far out, and the centre too.", "The shares of the highest filled and the lowest empty state are means over any states that are degenerate with them. Those within 0.3 eV can differ, since a flatter band nearby can outweigh that state.", "These states are calculated without spin–orbit coupling, which would split Rb 4p.", "The remaining notes are on the crystal's structure and ground state.", "The gap in r²SCAN is typically 20 to 30% too narrow, by our tests."], "caution": "Some of these results are doubtful; see the notes after them.", "structure": {"cell": {"a": 8.136, "b": 6.319, "c": 11.138}, "sites": [["Rb", "4c", 0.009, 0.25, 0.1979], ["Rb", "4c", 0.3462, 0.25, 0.9151], ["Mg", "4c", 0.2762, 0.25, 0.5794], ["H", "4c", 0.188, 0.25, 0.4259], ["H", "4c", 0.5013, 0.25, 0.5801], ["H", "8d", 0.1935, 0.0126, 0.6534]], "relaxed_in": "r²SCAN", "starting_structure": "a calculated one from the Materials Project"}, "values": {"filled_shells": {"Rb 4p": {"electrons_per_atom": 6.0, "centre_eV": -9.88, "lower_mark_eV": -10.2, "upper_mark_eV": -9.6}, "H 1s": {"electrons_per_atom": 1.6, "centre_eV": -0.68, "lower_mark_eV": -2.4, "upper_mark_eV": -0.2}}, "shares_within_0.3_eV_of_the_valence_band_top_percent": {"H 1s": 94, "the rest": 6}, "shares_within_0.3_eV_of_the_conduction_band_bottom_percent": {"H 1s": 4, "the rest": 96}, "shares_of_the_highest_filled_state_percent": {"H 1s": 96, "the rest": 4}, "shares_of_the_lowest_empty_state_percent": {"H 1s": 1, "the rest": 99}}, "ground_state": {"method": "r²SCAN", "program": "our DFT code", "energy_above_hull_meV_per_atom": 27, "magnetic_order": "none"}, "notes_on_the_results": {"notes": ["The highest energy at which Rb 4p holds most of the states is −9.45 eV, and the next band begins 6.35 eV above that.", "The rest of the states lies in shells that aren't named, such as most elements' outer s, or in no orbital, as between the atoms. At the conduction-band bottom it is so large that the named shells are a poor description. Most metals' empty p shells aren't projected on, so their neighbours' counts and shares take in part of that weight.", "The remaining notes are on the crystal's structure and ground state.", "The crystal lies 27 meV per atom above another structure of this formula, one built by analogy in space group I4/mmm."]}, "run_times": {"this_property": ["Our DFT code, r²SCAN single point with density of states (28 atoms, 36 k-points, 315-point k-mesh for the density of states): 24 s on 16 vCPUs (AMD EPYC)."]}}